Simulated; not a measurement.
{"formula": "LaTe", "space_group": "Fm-3m", "property": "the elastic constants, and the bulk, shear and Young's moduli", "method": {"name": "small strains, starting from the crystal as relaxed in PBEsol", "program": "our DFT code", "run_in": "PBEsol", "as_run": ["Our DFT code strained the relaxed crystal, in PBEsol."], "in_general": "The cell is strained slightly along each independent direction, its atoms are relaxed, and the elastic constants are read from the stresses, in the ground state's own method and magnetic order. The moduli are Hill's means for a dense polycrystal at 0 K. They say how a perfect crystal gives at first, and nothing of when it yields or breaks. Our DFT code, VASP or ABINIT gives the forces and stresses, and our own scripts fit the constants to them. Outside our DFT code they also relax the atoms, and they correct VASP's stress for its cutoff."}, "notes": ["Our DFT code strained the relaxed crystal, in PBEsol."], "caution": "Some of these results are doubtful; see the notes after them.", "values": {"bulk_modulus_in_GPa": 62, "shear_modulus_in_GPa": 23, "Young's_modulus_in_GPa": 62}, "structure": {"cell": {"a": 6.39}, "sites": [["La", "4a", 0, 0, 0], ["Te", "4b", 0.5, 0.5, 0.5]], "relaxed_in": "PBEsol", "starting_structure": "a measured one from the Crystallography Open Database"}, "notes_on_the_results": {"notes": ["Elastic constants in GPa (atoms relaxed under strains of about 2%): C₁₁ = 161, C₁₂ = 12.8, C₄₄ = 8.0.", "A polycrystal, by Hill's mean: bulk modulus 62.3 GPa, shear modulus 23.4 GPa, Young's modulus 62.5 GPa, Poisson's ratio 0.33. The crystal is so anisotropic that the mean is only a rough guide, since Reuss's and Voigt's bounds put the shear modulus between 12.4 and 34.5 GPa."]}, "run_times": {"this_calculation": ["Our DFT code, PBEsol relaxation in a fixed cell for the elastic constants, 2 runs (2 atoms, 18×18×18 k-mesh, 1 step): 3 to 10 s each on 16 vCPUs."]}}